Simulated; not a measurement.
{"formula": "CsFeS2", "space_group": "Immm", "property": "electric field gradients and quadrupole couplings", "method": {"name": "r²SCAN+rVV10", "program": "dft", "known_error": "In our tests on 74 crystals, none a known magnet or with a U, 83 quadrupole couplings lay typically 10% from the measured ones, but small ones can be far off, and in four salts with nearly degenerate d orbitals Fe's Mössbauer splittings were mostly 1.6 to 3 times too large."}, "notes": ["The gradients are for atoms at rest. Vzz is the tensor's principal value of largest size. A coupling is the size of eQVzz/h, for the isotope's tabulated quadrupole moment Q (Stone, IAEA, INDC(NDS)-0833, 2021). A site's number counts its element's sites in the structure's order.", "The gradients are those of the magnetic state, whose order, uneven filling of the orbitals or slight distortion can give a site a gradient or an asymmetry that the structure's symmetry forbids. Where it makes a site's atoms differ, the largest is given. An NQR line leaves out the hyperfine field of that order, which would split it.", "The remaining notes are on the crystal's structure and ground state.", "Without a U, the gap in r²SCAN+rVV10 of a compound with moments on an open d shell can be several times too narrow.", "r²SCAN+rVV10 can choose the wrong magnetic order, or give one to a crystal that really has none."], "values": {"sites": {"Cs": {"Vzz_1e21_V_per_m2": 6.51, "asymmetry": 0.12, "isotope": "133Cs", "quadrupole_coupling_size_MHz": 0.54, "highest_NQR_line_MHz": 0.116}, "Fe": {"Vzz_1e21_V_per_m2": -2.05, "asymmetry": 0.18}, "S1": {"Vzz_1e21_V_per_m2": -4.59, "asymmetry": 0.25, "Vzz_axis": "along c", "isotope": "33S", "quadrupole_coupling_size_MHz": 7.7, "highest_NQR_line_MHz": 3.89}, "S2": {"Vzz_1e21_V_per_m2": -5.25, "asymmetry": 0.12, "Vzz_axis": "along b", "isotope": "33S", "quadrupole_coupling_size_MHz": 8.81, "highest_NQR_line_MHz": 4.41}}}, "structure": {"cell": {"a": 5.436, "b": 7.103, "c": 11.737}, "sites": [["Cs", "4i", 0, 0, 0.3305], ["Fe", "4e", 0.2486, 0, 0], ["S", "4g", 0, 0.2485, 0], ["S", "4j", 0.5, 0, 0.1504]], "relaxed_in": "r²SCAN+rVV10", "starting_structure": "a measured one from the Crystallography Open Database"}, "ground_state": {"method": "r²SCAN+rVV10", "program": "dft", "energy_above_hull_meV_per_atom": 0, "magnetic_order": "antiferromagnetic"}, "notes_on_the_results": {"notes": ["By Löwdin's projections, S1's p orbital along the axis of Vzz holds 1.67 electrons, and the two across it 1.53 each on average; S2's p orbital along the axis of Vzz holds 1.66 electrons, and the two across it 1.54 each on average. These counts move charge from anions to cations, so they compare only between sites with like neighbours, and to about 0.03 electron. In our tests an imbalance of under 0.2 electron followed the gradient poorly."]}, "run_times": {"this_property": ["r²SCAN+rVV10 single point with electric field gradients (8 atoms, 192 k-points, spin-polarised): 21 s on 16 vCPUs (AMD EPYC).", "r²SCAN+rVV10 single point (8 atoms, 192 k-points, spin-polarised): 23 s on 16 vCPUs (AMD EPYC).", "Together these used 12 vCPU-minutes."]}}